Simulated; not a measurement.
{"formula": "ScTaPt6", "space_group": "P4/mmm", "property": "plasma frequency and Fermi velocity", "method": {"name": "r²SCAN", "program": "The DFT code and BoltzTraP2 26.3.1", "known_error": "In our tests on 28 metals, its plasma frequencies missed the measured ones by 13% in the median and were mostly too high, most of all in the magnets Fe and FeSn, at 1.7 and 2.6 times the measured."}, "notes": ["BoltzTraP2 interpolated the bands from 400 irreducible k-points. The sums over the Fermi surface are at 300 K, without spin–orbit coupling. The plasma frequency is Drude's, unscreened. All electrons are taken to have one mean free path λ, which isn't calculated. Correlations that make electrons heavier are left out."], "structure": {"cell": {"a": 3.974, "c": 7.958}, "sites": [["Sc", "1a", 0, 0, 0], ["Ta", "1b", 0, 0, 0.5], ["Pt", "1c", 0.5, 0.5, 0], ["Pt", "1d", 0.5, 0.5, 0.5], ["Pt", "4i", 0, 0.5, 0.2571]], "relaxed_in": "r²SCAN", "starting_structure": "a calculated one from the Alexandria database"}, "values": {"plasma_frequency_eV": 2.11, "rms_fermi_velocity_1e5_m_per_s": 5.24, "resistivity_times_mean_free_path_1e-16_ohm_m2": 67.7, "lowest_plasma_frequency_eV": 2.09, "highest_plasma_frequency_eV": 2.12, "resistivity_times_mean_free_path_along_best_axis_1e-16_ohm_m2": 67.7, "resistivity_times_mean_free_path_along_worst_axis_1e-16_ohm_m2": 67.7}, "ground_state": {"method": "r²SCAN", "program": "dft", "energy_above_hull_meV_per_atom": 6, "magnetic_order": "none"}, "notes_on_the_results": {"notes": ["The plasma frequency is 2.12 eV in the ab plane and 2.09 along c, with a root mean square of 2.11. On their own k-mesh, these sums have 0.097 states per eV and atom at the Fermi level."]}, "run_times": {"this_property": ["r²SCAN single point with band energies, 2 runs (8 atoms, 384 k-points): 17 s (bands at 72 k-points) and 20 s (bands at 165 k-points) on 4 vCPUs (AMD EPYC).", "r²SCAN single point with band energies, 3 runs (8 atoms, 384 k-points): from 11 s (bands at 400 k-points) to 12 s (bands at 320 k-points) on 16 vCPUs (AMD EPYC), summing to 34 s.", "BoltzTraP2, band interpolation and Boltzmann transport, 3 runs (8 atoms, 7 bands): from 4 s (72 irreducible k-points) to 7 s (400 irreducible k-points) on 4 vCPUs (Intel Xeon), summing to 16 s.", "Together these used 13 vCPU-minutes."]}}